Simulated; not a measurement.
{"material": "amorphous SiO₂/largely crystalline HfO₂ with an oxide layer of 50% Ca and 50% Ta", "family": "dipole layers between amorphous silica and largely crystalline hafnia", "design": {"dopant": "Ta", "codopant": "Ca", "share": 50}, "added_cations_1e14_per_cm2": {"Ca": 3.63, "Ta": 3.63}, "method": "Learned potentials made this structure. NEP89 quenched the two films, and PET-MAD relaxed them, and then, with every mass set to 25 u, melted the middle of the stack at 5000 K, held it at 3200 K for 4.5 ps, cooled it to 1400 K in 9 ps and then to 100 K, and relaxed it. r²SCAN at 500 eV (PAW, Γ point, dipole correction) then relaxed it for up to 12 steps, towards 0.12 eV/Å. Atoms tagged 0 stayed where the potentials put them, and those tagged 2 moved as one body. The undoped stacks' and crystalline oxides' values were calculated beforehand in the DFT code, with the same PAW files. A threshold shift is the vacuum step of a blank, which is the same stack with a layer of HfO₂, less this stack's.", "check_against_measurements": "This method missed its check: for six elements, differences between mean shifts were 0.32 V off, where 0.25 was allowed and predicting no change gives 0.44. That supports a large change's direction, and not its size. The other quantities are unchecked. No measured shift was compared for Ca.", "limits": "There is no silicon channel, gate metal or fixed charge, and the layer was put at the interface by hand. The potentials have no explicit long-range electrostatics. PET-MAD's energies favour large dipoles more than r²SCAN's do, so it probably exaggerates differences between layers. The slab's free faces can set its gap. The melt's height is fixed by an assumed volume for each oxide, which the added thickness mostly repeats.", "note": "This is one small glass. Its step scatters from glass to glass by 0.6 to 1.2 V, depending on the layer, so only the mean of many is a prediction. A state's shares are as the DFT code divides it among the atoms, and another division would give other shares.", "zero_of_the_shifts": "The blank only adds HfO₂ to HfO₂, which should shift nothing, yet its vacuum step lies 0.26 ± 0.05 V from that of the stack with no layer, for an unknown cause. So the zero of these shifts is unsure by about that much, and those from the blank were mostly more negative than the measured ones.", "threshold_shift_of_all_cells_V": {"mean": -0.554, "standard_error": 0.076, "cells": 128, "mean_from_the_stack_with_no_layer": -0.289}, "r2SCAN": {"vacuum_step_hafnia_less_silica_eV": -2.519, "slab_gap_eV": 2.486, "highest_filled_state_shares": {"O": 0.94, "Si": 0.04, "Hf": 0.0, "Ca": 0.02, "Ta": 0.0}, "lowest_empty_state_shares": {"O": 0.48, "Si": 0.0, "Hf": 0.51, "Ca": 0.0, "Ta": 0.01}, "threshold_shift_V": 0.824, "largest_force_left_eV_per_angstrom": 0.096, "dopants": {"Ca": {"effective_coordination_number": 4.82, "oxygen_bond_angstrom": 2.347, "share_of_its_oxygens_on_Si": 0.44, "share_of_its_oxygens_on_Hf": 0.56}, "Ta": {"effective_coordination_number": 5.93, "oxygen_bond_angstrom": 1.997, "share_of_its_oxygens_on_Si": 0.23, "share_of_its_oxygens_on_Hf": 0.73}}, "Si_O_Si_bridges": 43, "oxygens_on_one_Si": 10, "O_O_bonds": 0}, "structure_from_the_learned_potentials": {"cell_angstrom": [10.5, 10.5, 29.0], "elements": "O O O O O Si Si O O O O O O O Si O O Si O O O Si Si Si Si O O Si O O O Si O Si O O O O O O O Si O O O Si O Si O O Si Si O O Si O Si O O Si Si O O O Si O Si O O Si O Si O O O O Hf Hf O Hf Hf O O O O O O O O Hf O O Hf Hf O Hf O Hf Hf O O O Hf O Hf Hf O Hf O Hf O O O O Hf O Hf Hf O Hf O Hf O Hf O O O O O O O O O O O O O O O Hf Hf Hf O O Ca O O O Ta Ca O O O O Ta O O O O O Ta Ta Ca Ca O O", "tags": "0001000011000001111000010111010011111001001001101011111011010011100111102112122122111112222121222111112112221121221212221112111222121122212121121111111111111111111111", "positions_angstrom": [[8.595, 2.858, 5.112], [7.49, 2.323, 7.422], [4.572, 2.184, 7.707], [5.025, 6.561, 11.668], [8.938, 7.068, 8.364], [7.246, 3.088, 6.013], [4.482, 1.883, 6.118], [7.182, 4.684, 6.296], [4.734, 3.983, 11.906], [3.558, 2.382, 10.156], [0.291, 10.341, 7.777], [3.583, 8.041, 5.66], [9.866, 8.601, 6.07], [5.073, 6.066, 6.224], [10.054, 2.414, 5.714], [8.819, 3.216, 14.419], [0.347, 4.988, 11.915], [4.762, 1.79, 9.27], [6.166, 2.352, 9.868], [5.875, 2.416, 5.433], [7.478, 7.368, 6.262], [3.532, 6.531, 6.264], [8.811, 2.454, 8.344], [5.476, 7.927, 10.938], [6.568, 6.095, 6.799], [8.521, 3.58, 9.453], [2.179, 9.574, 10.311], [7.303, 3.332, 10.502], [2.935, 6.519, 7.785], [3.189, 4.885, 10.009], [10.207, 0.818, 5.376], [3.209, 9.513, 6.248], [2.437, 3.19, 12.331], [0.786, 9.072, 11.014], [2.339, 4.74, 18.033], [1.927, 3.283, 15.749], [9.0, 1.139, 9.254], [2.65, 5.409, 5.451], [6.499, 6.269, 8.42], [4.582, 0.203, 9.497], [4.184, 0.282, 5.872], [2.167, 3.931, 5.992], [0.892, 5.728, 9.336], [8.343, 9.506, 7.889], [10.048, 2.59, 7.324], [7.805, 6.658, 9.491], [7.721, 2.788, 11.946], [9.527, 10.202, 8.786], [6.743, 4.857, 10.668], [0.786, 3.398, 5.288], [3.303, 3.678, 11.09], [5.579, 9.067, 13.668], [9.999, 9.434, 10.097], [4.38, 8.184, 9.803], [0.09, 6.028, 10.763], [2.064, 4.099, 7.626], [3.519, 9.478, 9.395], [5.312, 9.082, 12.076], [1.741, 9.798, 5.652], [5.808, 5.203, 11.953], [8.673, 8.107, 7.094], [3.147, 9.31, 7.85], [0.704, 7.498, 11.252], [9.905, 9.626, 14.782], [10.393, 0.176, 13.611], [3.262, 2.797, 5.587], [2.335, 5.307, 8.697], [6.99, 7.785, 10.381], [9.071, 0.981, 13.142], [8.001, 2.22, 13.457], [8.957, 6.125, 10.527], [0.245, 10.005, 6.186], [3.997, 2.745, 23.821], [7.717, 10.27, 19.436], [3.843, 1.69, 15.623], [1.556, 2.744, 23.882], [1.211, 1.411, 19.328], [2.705, 4.494, 23.456], [9.205, 7.993, 21.867], [0.422, 9.389, 17.618], [0.116, 6.243, 22.357], [9.246, 9.749, 23.818], [5.796, 2.303, 20.233], [5.192, 0.505, 17.845], [2.029, 9.908, 16.349], [5.132, 9.807, 20.22], [0.414, 1.161, 17.382], [9.245, 2.748, 23.82], [6.804, 2.746, 23.874], [2.704, 0.994, 23.455], [6.485, 0.996, 22.056], [6.229, 9.373, 16.408], [7.951, 4.495, 23.449], [3.404, 4.605, 19.846], [1.555, 9.742, 23.88], [0.118, 2.745, 22.351], [9.208, 1.002, 21.864], [3.847, 3.683, 16.617], [4.198, 1.191, 19.54], [0.168, 10.181, 19.478], [5.882, 2.673, 16.586], [8.89, 8.998, 17.261], [2.704, 7.992, 23.457], [4.813, 4.207, 18.453], [5.981, 5.904, 15.109], [5.366, 6.246, 22.347], [6.48, 4.496, 22.058], [7.952, 7.995, 23.449], [1.846, 8.172, 18.469], [8.661, 6.76, 17.144], [3.957, 0.996, 21.87], [7.189, 5.295, 16.7], [6.804, 6.246, 23.873], [3.998, 9.748, 23.827], [6.289, 9.322, 18.479], [3.956, 8.0, 21.87], [3.321, 8.369, 19.87], [7.954, 0.996, 23.447], [1.233, 0.995, 22.066], [0.12, 9.743, 22.351], [0.036, 2.804, 20.234], [9.167, 4.422, 19.672], [8.342, 2.682, 18.877], [5.367, 2.745, 22.348], [4.78, 6.196, 16.799], [4.554, 4.42, 14.937], [2.84, 2.672, 20.174], [1.231, 4.496, 22.07], [1.557, 6.243, 23.888], [4.0, 6.246, 23.824], [7.776, 0.759, 16.016], [6.805, 9.746, 23.875], [5.144, 7.666, 14.413], [2.673, 10.357, 19.756], [9.202, 4.502, 21.865], [3.953, 4.5, 21.867], [9.246, 6.245, 23.829], [7.389, 5.165, 19.351], [1.233, 7.99, 22.068], [7.706, 1.456, 20.217], [5.366, 9.747, 22.352], [1.072, 6.215, 18.496], [0.135, 7.314, 17.027], [6.482, 7.997, 22.058], [3.918, 8.475, 16.239], [6.504, 1.794, 14.049], [2.507, 6.405, 20.057], [7.912, 7.38, 15.408], [5.867, 5.938, 18.464], [8.188, 3.117, 16.602], [4.638, 8.046, 18.44], [0.634, 9.906, 12.412], [6.599, 5.259, 13.332], [4.77, 10.246, 14.466], [1.893, 1.383, 16.097], [0.941, 1.192, 14.364], [10.407, 6.029, 20.134], [7.157, 7.457, 18.339], [5.046, 6.109, 20.181], [7.167, 9.368, 13.842], [8.144, 9.373, 15.476], [5.808, 0.936, 15.887], [4.303, 2.452, 13.507], [0.575, 3.644, 13.536], [2.811, 1.811, 17.906], [9.766, 5.05, 17.828]]}, "structure_after_r2SCAN": {"cell_angstrom": [10.5, 10.5, 29.0], "elements": "O O O O O Si Si O O O O O O O Si O O Si O O O Si Si Si Si O O Si O O O Si O Si O O O O O O O Si O O O Si O Si O O Si Si O O Si O Si O O Si Si O O O Si O Si O O Si O Si O O O O Hf Hf O Hf Hf O O O O O O O O Hf O O Hf Hf O Hf O Hf Hf O O O Hf O Hf Hf O Hf O Hf O O O O Hf O Hf Hf O Hf O Hf O Hf O O O O O O O O O O O O O O O Hf Hf Hf O O Ca O O O Ta Ca O O O O Ta O O O O O Ta Ta Ca Ca O O", "tags": "0001000011000001111000010111010011111001001001101011111011010011100111102112122122111112222121222111112112221121221212221112111222121122212121121111111111111111111111", "positions_angstrom": [[8.595, 2.858, 5.112], [7.49, 2.323, 7.422], [4.572, 2.184, 7.707], [5.055, 6.538, 11.663], [8.938, 7.068, 8.364], [7.246, 3.088, 6.013], [4.482, 1.883, 6.118], [7.182, 4.684, 6.296], [4.76, 3.972, 11.896], [3.603, 2.366, 10.154], [0.291, 10.341, 7.777], [3.583, 8.041, 5.66], [9.866, 8.601, 6.07], [5.073, 6.066, 6.224], [10.054, 2.414, 5.714], [8.855, 3.158, 14.4], [0.344, 4.994, 11.925], [4.794, 1.771, 9.254], [6.2, 2.326, 9.859], [5.875, 2.416, 5.433], [7.478, 7.368, 6.262], [3.532, 6.531, 6.264], [8.811, 2.454, 8.344], [5.489, 7.908, 10.93], [6.568, 6.095, 6.799], [8.554, 3.579, 9.458], [2.216, 9.576, 10.295], [7.33, 3.309, 10.49], [2.935, 6.519, 7.785], [3.204, 4.874, 10.0], [10.207, 0.818, 5.376], [3.209, 9.513, 6.248], [2.475, 3.171, 12.318], [0.826, 9.066, 10.981], [2.559, 4.646, 18.02], [2.091, 3.189, 15.75], [8.992, 1.135, 9.254], [2.65, 5.409, 5.451], [6.499, 6.269, 8.42], [4.626, 0.184, 9.489], [4.184, 0.282, 5.872], [2.167, 3.931, 5.992], [0.898, 5.725, 9.345], [8.343, 9.506, 7.889], [10.048, 2.59, 7.324], [7.813, 6.657, 9.487], [7.752, 2.747, 11.931], [9.527, 10.202, 8.786], [6.763, 4.833, 10.639], [0.786, 3.398, 5.288], [3.334, 3.666, 11.071], [5.678, 8.947, 13.667], [10.022, 9.435, 10.094], [4.39, 8.168, 9.805], [0.096, 6.033, 10.766], [2.064, 4.099, 7.626], [3.551, 9.47, 9.38], [5.336, 9.042, 12.095], [1.741, 9.798, 5.652], [5.841, 5.182, 11.925], [8.673, 8.107, 7.094], [3.147, 9.31, 7.85], [0.737, 7.496, 11.247], [10.036, 9.561, 14.724], [10.49, 0.149, 13.585], [3.262, 2.797, 5.587], [2.335, 5.307, 8.697], [7.001, 7.781, 10.379], [9.157, 0.942, 13.122], [8.061, 2.157, 13.423], [8.965, 6.137, 10.534], [0.245, 10.005, 6.186], [4.272, 2.642, 23.779], [7.929, 10.185, 19.356], [3.982, 1.587, 15.57], [1.83, 2.642, 23.84], [1.451, 1.288, 19.32], [2.98, 4.391, 23.414], [9.48, 7.891, 21.825], [0.612, 9.288, 17.599], [0.391, 6.14, 22.315], [9.52, 9.646, 23.776], [6.056, 2.186, 20.19], [5.372, 0.356, 17.801], [2.16, 9.809, 16.293], [5.381, 9.69, 20.194], [0.607, 1.049, 17.396], [9.52, 2.646, 23.778], [7.078, 2.643, 23.833], [2.978, 0.891, 23.413], [6.759, 0.894, 22.015], [6.424, 9.228, 16.376], [8.226, 4.393, 23.407], [3.632, 4.5, 19.82], [1.83, 9.64, 23.838], [0.393, 2.643, 22.31], [9.482, 0.899, 21.822], [4.029, 3.56, 16.608], [4.445, 1.086, 19.502], [0.389, 10.065, 19.49], [6.006, 2.539, 16.579], [9.079, 8.879, 17.203], [2.979, 7.89, 23.416], [5.026, 4.078, 18.44], [6.162, 5.798, 15.088], [5.641, 6.144, 22.305], [6.755, 4.394, 22.016], [8.226, 7.892, 23.408], [2.07, 8.089, 18.436], [8.876, 6.663, 17.097], [4.232, 0.894, 21.828], [7.389, 5.174, 16.684], [7.079, 6.144, 23.831], [4.272, 9.646, 23.785], [6.5, 9.19, 18.429], [4.23, 7.897, 21.828], [3.548, 8.271, 19.843], [8.229, 0.894, 23.405], [1.508, 0.892, 22.024], [0.394, 9.641, 22.309], [0.304, 2.712, 20.205], [9.425, 4.309, 19.63], [8.623, 2.552, 18.851], [5.642, 2.643, 22.306], [4.998, 6.083, 16.794], [4.714, 4.317, 14.935], [3.092, 2.564, 20.145], [1.506, 4.394, 22.028], [1.832, 6.141, 23.846], [4.275, 6.144, 23.782], [7.91, 0.64, 15.965], [7.08, 9.644, 23.833], [5.286, 7.534, 14.404], [2.919, 10.26, 19.755], [9.477, 4.399, 21.823], [4.228, 4.397, 21.826], [9.52, 6.142, 23.787], [7.628, 4.996, 19.316], [1.507, 7.887, 22.027], [7.967, 1.336, 20.181], [5.641, 9.644, 22.31], [1.302, 6.135, 18.474], [0.352, 7.222, 16.998], [6.757, 7.894, 22.016], [4.032, 8.34, 16.229], [6.579, 1.679, 14.016], [2.751, 6.311, 20.03], [8.102, 7.253, 15.364], [6.112, 5.778, 18.424], [8.311, 2.982, 16.595], [4.833, 7.963, 18.398], [0.727, 9.909, 12.377], [6.679, 5.205, 13.28], [4.876, 10.085, 14.526], [2.04, 1.298, 16.069], [1.033, 1.158, 14.357], [10.653, 5.932, 20.114], [7.378, 7.325, 18.325], [5.31, 6.005, 20.145], [7.269, 9.259, 13.817], [8.291, 9.246, 15.421], [5.944, 0.801, 15.839], [4.363, 2.425, 13.474], [0.614, 3.611, 13.487], [3.01, 1.699, 17.878], [10.004, 4.969, 17.809]]}, "run_times": ["melt and quench of 2 cells with the learned potential PET-MAD, 64 runs (166 atoms): 2,098 to 5,606 s each on 4 vCPUs (AMD EPYC, Intel Xeon).", "r²SCAN relaxation, 128 runs (166 atoms): 123 to 838 s each on 16 vCPUs (AMD EPYC, Intel Xeon).", "HSE06 single point, 4 runs (166 atoms): 647 to 908 s each on 16 vCPUs (AMD EPYC, Intel Xeon)."]}